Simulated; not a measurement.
{"formula": "InSiTe", "space_group": "R-3m", "property": "point defect", "of": {"defect": "Si vacancy"}, "method": {"name": "HSE06 supercell at one k-point, with the atoms held where r²SCAN+rVV10 left them after a search in PBEsol, and corrected for its size", "program": "VASP 6.6.1, with our DFT code for the band gap and the permittivities, and pydefect 0.10.1 for the correction"}, "notes": ["Charges from +2 to −2 were calculated, in a supercell of 48 atoms whose images lie 10.9 Å apart. There, at one mean-value k-point, away from Γ, VASP relaxed 17 defect structures with PBEsol, and then, with r²SCAN+rVV10, the best at each charge that the defect held. A relaxation stops, often at its first step in the second functional, once it is predicted to gain under 4 meV more in the first or 8 meV in the second, and that gain is counted. One that runs out of steps may have up to 50 meV left. The size correction (after Kumagai and Oba) uses a static permittivity of 9.0 to 12.2 by axis.", "The remaining notes are on the crystal's structure and ground state.", "Without spin–orbit coupling, a narrow gap in r²SCAN+rVV10 of a compound of Sb, Te, Hg or Tl can be too wide as well as too narrow.", "With spin–orbit coupling a gap in r²SCAN+rVV10 is usually too narrow, so it needn't be nearer the real one than the gap without."], "caution": "Some of these results are doubtful; see the notes after them.", "structure": {"cell": {"a": 4.104, "c": 36.788}, "sites": [["In", "6c", 0, 0, 0.2463], ["Si", "6c", 0, 0, 0.1761], ["Te", "6c", 0, 0, 0.3799]], "relaxed_in": "r²SCAN+rVV10", "starting_structure": "a guess, made by putting other elements into a structure that a learned potential had relaxed, and scaling its cell"}, "values": {"host_band_gap_eV": 0.9, "stable_charges": [0, -1, -2], "further_charges_may_be_stable": true, "transition_levels": [{"charges": "0/-1", "above_valence_band_eV": null, "below_conduction_band_eV": null}, {"charges": "-1/-2", "above_valence_band_eV": 0.33, "below_conduction_band_eV": 0.58}]}, "ground_state": {"method": "r²SCAN+rVV10", "program": "our DFT code", "energy_above_hull_meV_per_atom": 100, "magnetic_order": "none"}, "notes_on_the_results": {"notes": ["VASP then ran HSE06 on four of the defect's structures and on the perfect cell, with the atoms held. Those are the states that were stable in r²SCAN or might become so, and the hybrid hasn't tested any other charge. The valence-band top is the perfect cell's highest level, moved by r²SCAN's step from its k-point to the true top, and the gap of 0.9 eV is HSE06's by our DFT code. These values leave out spin–orbit coupling, which narrows the ground state's gap by 0.11 eV.", "As the Fermi level rises through the gap, the defect's charge goes from 0 to −1, then −2. (0/−1) isn't settled: at a charge of 0, a further hole may well be held like the one before it, but this method can't show by how much. (−1/−2) lies 0.33 eV above the valence-band top and 0.58 eV below the conduction-band bottom. It isn't known whether the defect can turn positive.", "Counting from the valence-band top, the study from r²SCAN+rVV10's energies, in the same gap, has (0/−1) not settled; (−1/−2) at 0.38 eV.", "At a charge of −1, with one unpaired electron and 49% of the atoms' spin on one Te, one In atom nearby moves 2.4 Å, into the empty site, and then has 3 Si at 2.64 to 2.70 Å and 1 Te at 3.03 Å. At a charge of −2, one In atom nearby moves 2.4 Å, into the empty site, and then has 3 Si at 2.64 to 2.71 Å and 1 Te at 3.01 Å.", "These further numbers aren't settled. By HSE06's own states, at 0, −1 and −2, (0/−1) lies 0.14 eV inside the valence band.", "At a charge of −1 and −2 it has in effect become In on Si's site beside a vacancy of In. No barrier to that change was calculated, so a plain vacancy may persist, with other levels. Only the nearest neighbours are listed, so longer bonds may be left out.", "The remaining notes are on the crystal's structure and ground state.", "The crystal's relaxation moved far from the starting structure."], "on_the_method": {"known_error": "This sort of defect wasn't checked systematically, but donors' levels deeper than 0.1 eV were 0.3 eV from measured ones on average, and anion vacancies' 0.5 eV."}}, "run_times": {"this_property": ["Our DFT code, r²SCAN single point, 2 runs (6 atoms): 5 s (256 k-points) and 7 s (64 k-points) on 4 vCPUs (AMD EPYC).", "Our DFT code, r²SCAN single point with band energies, 2 runs (6 atoms, 128 k-points): 5 s (bands at 3 k-points) and 8 s (bands at 89 k-points) on 4 vCPUs (AMD EPYC).", "Our DFT code, HSE06 single point with band energies (6 atoms, 100 k-points, bands at 1 k-point): 41 s on 16 vCPUs (AMD EPYC).", "Our DFT code, r²SCAN single point with band energies (6 atoms, 98 k-points, bands at 4 k-points): 6 s on 4 vCPUs (AMD EPYC).", "Our DFT code, r²SCAN DFPT Γ-point phonons, permittivity and Born charges with their ground state (6 atoms, 256 k-points, further k-points of its own for the field's response): 70 s on 16 vCPUs (AMD EPYC).", "pydefect, finite-size charge corrections, 18 runs: 2 to 4 s each on 4 vCPUs, summing to 53 s.", "Its runs, timed or not, include those on the perfect crystal, and the semilocal search for the defect's structures."]}}